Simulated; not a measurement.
{"film": "amorphous InGaZnO₄ of low density (4.75 g/cm³)", "defect": "one added H", "method": "Plane-wave PAW DFT in VASP 6.6.1, with the potentials In_d, Ga_d_GW, Zn, O and H, at 450 eV, in a periodic amorphous cell of about 72 metal atoms, made self-consistent at the one k-point (¼, ¼, ¼). Each run begins with a rough one in PBEsol, which in a charged cell gives a BRMIX warning, as it starts from neutral atoms. Every run is a single point at a structure that r²SCAN relaxed in our DFT code, in a cell that a learned potential had quenched. A defect's structure is a minimum from a search about one site. It needn't be the lowest there, nor its charge the stable one. The cell has one defect for about 100 O, and a uniform background cancels any charge. Its O are matched to the perfect film's by the least movement, which also names any vacant site, and a distance from the defect is from the nearest of that site and its H. r²SCAN and LAK are meta-GGAs, and HSE06 is a screened hybrid. A quadrupole coupling, as NMR sees it, is C_Q = eQV_zz/h, where V_zz is the largest principal value in size of the electric field gradient at the nucleus, with the atoms at rest and no spin. η is that tensor's asymmetry, from 0 to 1, and near 1 the sign of C_Q means little. Q is 2.85783 for ²H, −25.58 for ¹⁷O, 772 for ¹¹⁵In, 107 for ⁷¹Ga and 122 for ⁶⁷Zn, in mb (Pyykkö, Mol. Phys. 116, 1328, 2018), the last good to 8%. The cores are frozen, so their polarisation is left out. The atoms described are any H, any hydroxyl's O, the nearest metal to any H on metal and, where electrons are trapped, the nearby metal or pair of metals whose spheres gain most s electrons in r²SCAN. Beside an H, those must also match the metals that hold the electrons in our DFT code. If that leaves no O or no metal, the most changed one is added, which is that within 4 Å whose 1s level the defect moves most, up or down. In, Ga and Zn count as bonded to O within 2.65, 2.35 and 2.5 Å, and to H within 2.45, 2.2 and 2.25, and H to O within 1.3.", "film's_making": "The film is modelled by 8 cubic, periodic and stoichiometric cells of 168 atoms, with no surface and no hydrogen of their own. A learned potential cooled each from a melt, at 10 K/ps from 1,900 to 700 K, in a swollen box that it then released, which left it less dense, with wider voids. r²SCAN relaxed the cells to zero pressure, though a cube keeps a shear stress of about 1 GPa, and aged them: it put a vacancy (neutral, and +2) or a proton at each O, or a hydride beside each metal atom, relaxed, undid that and relaxed again, and kept any form that was over 0.04 eV lower with no O–O or metal–metal bond. A wider search can still find lower ones. A sputtered or ALD film isn't made so, and its structure may differ.", "known_errors": "Against PySCF's r²SCAN with all electrons in 11 small molecules, the gradients at In, Ga and Zn were on average 10 to 12% too small with the usual potentials, and 2 to 4% with semicore ones, which free the next s and p shells. With either they were about 4% too small at O, and 3% too large at H. In four cells of amorphous InGaZnO₄, semicore potentials raised In's by 10%, Ga's by 9% and Zn's by 4%. No value here is corrected for that. In five defects' cells with the usual potentials, a cutoff of 600 eV or four k-points moved an element's in r²SCAN by under 1% on average. No larger cell was tried, and no second code has repeated a film.", "lab_check": "Against seven measured couplings of Zn, Ga and O in crystalline oxides and hydroxides, r²SCAN's median miss was 20%, which misses our bar of 15%, LAK's 20% and HSE06's 18%. r²SCAN's were 20 to 26% too small at three Ga, 43% at the one Zn, and up to 17% too large at three O. With semicore potentials, which we tried afterwards, its median miss was 18%. We found none at In or H, or in a film.", "series": "Quadrupole couplings: added H atoms in amorphous InGaZnO₄ of low density (4.75 g/cm³)", "cell": {"name": "cell 1, site 164", "atoms_with_no_defect": "In24 Ga24 Zn24 O96", "side_Å": 13.92, "film's_density_g/cm³": 4.75}, "charge": "−1", "hydrogen_is": "a hydroxyl", "atoms_within_4_Å_of_the_defect_or_described_below,_by_their_numbers_in_this_cell,_xyz_in_Å": "H 168: 0.00 0.00 0.00; O 86: -0.05 0.78 -0.58; Zn 61: 1.57 0.92 -1.75; Zn 64: 0.18 2.48 0.52; O 165: 0.81 -1.73 2.05; O 95: -0.45 1.68 2.24; O 164: -1.39 -1.45 -2.06; O 92: 2.85 -0.07 -0.66; Zn 54: 0.32 -1.44 -2.89; O 87: 2.23 2.53 0.85; O 146: 1.21 -2.89 -1.65; Ga 27: 3.33 1.08 0.67; In 5: -2.37 0.29 -2.73; Zn 69: 2.91 -2.03 -0.79; O 80: -3.38 0.88 -1.04; O 85: -1.48 3.29 -0.64; Zn 53: -0.82 -1.76 3.12; Ga 36: -2.07 1.19 2.83; O 125: 1.35 0.06 -3.46; Zn 57: -3.75 -0.33 0.43; Ga 28: -3.01 2.39 -0.09; In 23: 0.04 3.05 -2.44; Ga 40: 1.46 -3.36 1.48; Zn 70: -0.56 -3.83 -1.02", "about_this_form": ["Its H is bonded as at charge +1, and metals nearby trap the two further electrons. Except in Ga-rich films with no In, such forms nearly always lie over their site's form at +1 in HSE06, even with the Fermi level at the conduction edge."], "nuclei": [{"nucleus": "²H of atom 168", "is": "a hydroxyl's H", "neighbours_(and_how_many_O_each_metal_has)": "nearest O at 0.968 and 2.80 Å; its O has Zn at 2.00 Å (3 O), Zn at 2.04 Å (5 O)", "C_Q_MHz": {"r²SCAN": 0.302, "LAK": 0.302, "HSE06": 0.303}, "η": {"r²SCAN": 0.03, "LAK": 0.03, "HSE06": 0.03}}, {"nucleus": "¹⁷O of atom 86", "is": "a hydroxyl's O", "neighbours_(and_how_many_O_each_metal_has)": "Zn at 2.00 Å (3 O), Zn at 2.04 Å (5 O); H at 0.968 Å", "from_the_defect_Å": 0.97, "in_the_perfect_film": "Zn at 1.86 Å (3 O), Zn at 1.93 Å (4 O), In at 2.00 Å (4 O)", "moved_from_there_Å": 1.8, "in_the_perfect_film_in_r²SCAN": {"C_Q_MHz": 4.72, "η": 0.57}, "C_Q_MHz": {"r²SCAN": -6.89, "LAK": -7.13, "HSE06": -6.97}, "η": {"r²SCAN": 0.35, "LAK": 0.31, "HSE06": 0.36}}, {"nucleus": "¹¹⁵In of atom 23", "is": "a metal with a share of the trapped electrons", "neighbours": "O at 2.15, 2.22 and 2.36 Å; nearest metal Zn at 2.72 Å", "from_the_defect_Å": 3.9, "in_the_perfect_film": "O at 2.00, 2.05, 2.08 and 2.08 Å; nearest metal Zn at 3.13 Å", "moved_from_there_Å": 0.59, "s_electrons_gained_in_r²SCAN": 0.24, "in_the_perfect_film_in_r²SCAN": {"C_Q_MHz": -275, "η": 0.71}, "C_Q_MHz": {"r²SCAN": -357, "LAK": -358, "HSE06": -375}, "η": {"r²SCAN": 0.52, "LAK": 0.5, "HSE06": 0.51}}], "other_atoms_within_4_Å": {"columns": "the atom (and its neighbours), its distance from the defect in Å, C_Q in MHz in the perfect film in r²SCAN, the same here in r²SCAN, LAK and HSE06, and η here in r²SCAN", "rows": ["Zn 61 (3 O) 2.52 57.3 25.4 25.4 25.8 0.34", "Zn 64 (5 O, was 4 O) 2.54 -15.9 -9.6 -9.8 -9.5 0.69", "O 165 (InGaZn) 2.80 4.14 3.79 3.57 3.88 0.17", "O 95 (GaZn2) 2.83 -5.26 -4.55 -4.30 -4.72 0.69", "O 164 (InGaZn) 2.88 3.68 3.50 3.22 3.64 0.42", "O 92 (GaZn2) 2.93 5.47 5.58 5.14 5.76 0.55", "Zn 54 (4 O) 3.24 24.1 23.5 23.9 24.2 0.79", "O 87 (InGaZn) 3.48 -5.19 4.69 4.19 4.91 0.81", "O 146 (GaZn3) 3.54 -2.38 -2.50 -2.42 -2.57 0.92", "Ga 27 (4 O) 3.56 -13.3 -13.6 -13.7 -14.5 0.98", "In 5 (5 O) 3.63 331 366 360 383 0.13", "Zn 69 (4 O) 3.63 -11.9 -15.3 -15.5 -15.9 0.39", "O 80 (InGaZn) 3.65 4.46 4.22 3.80 4.38 0.25", "O 85 (InGaZn2, was InGaZn) 3.66 -4.40 -3.94 -3.84 -4.05 0.94", "Zn 53 (4 O) 3.67 27.7 -25.6 -25.8 -26.8 0.99", "Ga 36 (4 O) 3.70 -21.5 -23.6 -23.6 -25.0 0.20", "O 125 (InZn2) 3.71 4.23 4.63 4.27 4.84 0.89", "Zn 57 (4 O) 3.79 -25.5 -25.5 -25.8 -26.9 0.29", "Ga 28 (4 O) 3.85 -21.7 23.5 23.5 24.4 0.72", "Ga 40 (4 O) 3.95 27.2 28.7 28.8 29.8 0.88", "Zn 70 (4 O) 4.00 26.1 25.5 26.0 25.9 0.45"]}, "run_times": ["r²SCAN ground state, with core levels and field gradients, in VASP, 2 runs (168 to 169 atoms): 650 to 685 s each on 16 vCPUs (AMD EPYC).", "LAK ground state, with core levels and field gradients, in VASP (169 atoms): 676 s on 16 vCPUs (Intel Xeon).", "HSE06 ground state, with core levels and field gradients, in VASP (169 atoms): 4,146 s on 16 vCPUs (Intel Xeon)."]}